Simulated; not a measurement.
{"formula": "LaTa2O5N", "space_group": "P2_1", "property": "band gap under pressure", "method": {"name": "r²SCAN, from cells of slightly less and more volume with the shape and atoms relaxed, at 0 K", "program": "dft", "known_error": "In our tests of r²SCAN on nine mostly stiff crystals without moments, the gap's dE/d ln V was on average 1.0 eV from the measured one and its dE/dP 7 meV per GPa, though a soft crystal's error per GPa can be many times that."}, "notes": ["The slopes leave out spin–orbit coupling, which can change them.", "The remaining notes are on the crystal's structure and ground state.", "The gap in r²SCAN is typically 20 to 30% too narrow, by our tests."], "structure": {"cell": {"a": 5.508, "b": 11.182, "c": 7.665, "beta": 90.1}, "sites": [["La", "2a", 0.2038, 0, -0.0008], ["La", "2a", 0.2912, 0.9258, 0.5009], ["Ta", "2a", 0.2072, 0.3189, 0.2525], ["Ta", "2a", 0.2222, 0.3249, 0.747], ["Ta", "2a", 0.2864, 0.6178, 0.7436], ["Ta", "2a", 0.2912, 0.61, 0.253], ["O", "2a", 0.0248, 0.496, 0.2853], ["O", "2a", 0.0307, 0.4921, 0.7165], ["O", "2a", 0.1059, 0.3474, 0.9994], ["O", "2a", 0.1199, 0.7556, 0.2987], ["O", "2a", 0.2089, 0.6099, 0.0012], ["O", "2a", 0.3789, 0.1739, 0.1916], ["O", "2a", 0.3818, 0.1762, 0.809], ["O", "2a", 0.3998, 0.5907, 0.4989], ["O", "2a", 0.4749, 0.4468, 0.2139], ["O", "2a", 0.4885, 0.4375, 0.788], ["N", "2a", 0.1245, 0.7603, 0.6997], ["N", "2a", 0.2979, 0.3216, 0.5008]], "relaxed_in": "r²SCAN", "starting_structure": "a calculated one from the Materials Project"}, "values": {"gap_slope_with_pressure_meV_per_GPa": 12.9, "gap_slope_with_log_volume_eV": -2.27, "least_direct_gap_slope_with_log_volume_eV": -1.89, "hydrostatic_bulk_modulus_GPa": 176}, "ground_state": {"method": "r²SCAN", "program": "dft", "energy_above_hull_meV_per_atom": 26, "band_gap_eV": 2.85, "band_gap_with_spin_orbit_eV": 2.82, "magnetic_order": "none"}, "notes_on_the_results": {"notes": ["With 2% less and more volume (steps of 0.02 in ln V), and the shape and atoms relaxed, the pressure changes by +3.69 and −3.36 GPa, which is a bulk modulus of 176 GPa. Each 1% of volume changes a by 0.29%, b by 0.44% and c by 0.27%, and the angles too.", "The r²SCAN gap changes by +47 meV when squeezed and by −44 meV when stretched, so dE/d ln V is −2.27 eV and dE/dP is 12.9 meV per GPa.", "The least direct gap changes by +38 meV when squeezed and by −37 meV when stretched, so its dE/d ln V is −1.89 eV and its dE/dP is 10.7 meV per GPa."]}, "run_times": {"this_property": ["r²SCAN relaxation in a fixed cell, 7 runs (36 atoms, 84 k-points): from 43 s (5 steps) to 2.7 min (6 steps) on 16 vCPUs, summing to 12 min.", "r²SCAN single point with band energies, 3 runs (36 atoms): from 40 s (16 k-points, bands at 40 k-points) to 65 s (24 k-points, bands at 69 k-points) on 16 vCPUs (Intel Xeon), summing to 2.7 min.", "Together these used 4.0 vCPU-hours."]}}